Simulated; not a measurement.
{"formula": "CrSe", "space_group": "P6_3/mmc", "property": "surface energy and work function", "of": {"face": "(1 0 -1 0)", "termination": "Se, with 2 Cr at 1.09 Å beneath it as cut"}, "method": {"name": "r²SCAN on a slab", "program": "dft", "known_error": "In our r²SCAN tests on four faces of Fe and Ni, work functions were 0.25 to 1.0 eV too low, and Fe's mean surface energy matched measurement; other magnets' are untested."}, "notes": ["The slab was started in the crystal's magnetic order, and no other was tried at the face.", "The surface stress is rough: in our test on one face of a metal, it went from 0.8 to 1.9 N/m with the mesh and the thickness.", "The moments are sizes, for each element's outermost atoms, however deep those lie. Each is within a sphere whose radius is about 0.4 of its atom's shortest bond, so a change in that bond at the face changes the value by that alone.", "The cut breaks 17.0 Cr–Se (2.68 Å) bonds per nm², for the two new faces together.", "The slab is bare and stoichiometric. A learned potential (PET-OMat) chose its cut and starting positions, from which r²SCAN relaxed it. A reconstruction may have been missed, and no other thickness was tried.", "The remaining notes are on the crystal's structure and ground state.", "A real form can lie above another if it is made at high pressure or temperature. DFT can also misrank two forms, as r²SCAN puts rutile above anatase, and hcp Co above bcc.", "Without a U, r²SCAN can turn an insulating sulfide or selenide with moments into a metal, as r²SCAN did GaV₄S₈ in our tests, though most such metals had no gap in HSE06 either.", "r²SCAN can give a metal moments that are too large, or that the real one lacks, and can choose the wrong order.", "r²SCAN's large moments on Cr made several metals' volumes over 5% too large in our tests.", "r²SCAN puts the magnetic metals Cr, Fe and Co too low in energy beside many of their compounds, so this crystal's energy above the hull may be too high."], "caution": "The crystal's structure or ground state is in some doubt; see the notes after the results.", "structure": {"cell": {"a": 3.779, "c": 6.226}, "sites": [["Cr", "2a", 0, 0, 0], ["Se", "2c", "1/3", "2/3", 0.25]], "relaxed_in": "r²SCAN", "starting_structure": "a measured one from the Crystallography Open Database", "slab": {"atoms": 16, "thickness_A": 13.1, "surface_cell": {"a": 3.78, "b": 6.23, "gamma": 90.0}}}, "values": {"surface_energy_J_per_m2": 0.56, "work_function_eV": 4.78, "tensile_surface_stress_averaged_over_directions_N_per_m": 2.1, "outer_atoms_move_out_from_slab_middle_A": {"Se": -0.01}, "moment_within_spheres_of_topmost_atoms_μB": {"Cr": 3.67}, "their_moment_within_spheres_in_the_crystal_μB": {"Cr": 3.71}}, "ground_state": {"method": "r²SCAN", "program": "dft", "energy_above_hull_meV_per_atom": 38, "magnetic_order": "ferromagnetic"}, "notes_on_the_results": {"notes": ["The remaining notes are on the crystal's structure and ground state.", "Its volume ends 7% larger than in the measured structure from which it began, which is beyond the usual error.", "Another structure of this formula, one built by analogy with a form of MnSe, in space group Fm-3m, lies 9 meV per atom below the crystal.", "The Cr ions lie on a symmetry axis and, by a rough count from the net moment, may have their d level partly filled, and no run started from a Jahn–Teller distortion that alternates from ion to ion. So r²SCAN could have missed a gap that needs such a distortion, or an order of the orbitals or charges."]}, "run_times": {"this_property": ["The learned potential PET-OMat, first guess at the structure, which DFT may not use (4 atoms): 8 s on 4 vCPUs (AMD EPYC).", "The learned potential PET-OMat, screening and relaxations of candidate slabs, 3 runs (at most 96 atoms): from 26 s (1 face) to 2.0 min (13 faces) on 16 vCPUs, summing to 2.9 min.", "r²SCAN relaxation in a fixed cell, 3 runs (spin-polarised, cell with vacuum, 4 steps): from 32 s (16 atoms, 60 k-points) to 1.7 min (32 atoms, 25 k-points) on 16 vCPUs (AMD EPYC), summing to 3.4 min.", "r²SCAN single point, 5 runs (spin-polarised): from 23 s (8 atoms, 1,485 k-points) to 2.1 min (32 atoms, 64 k-points, cell with vacuum) on 16 vCPUs (AMD EPYC), summing to 6.0 min.", "r²SCAN single point (4 atoms, 2,700 k-points, spin-polarised): 1.7 min on 4 vCPUs (AMD EPYC).", "Together these used 3.4 vCPU-hours.", "These runs were for 3 cuts of its faces together."]}}